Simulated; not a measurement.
{"material": "amorphous Si₀.₉Al₀.₁O₁.₉₅ on InGaAs₂", "family": "amorphous insulators on silicon, germanium and other cubic channels", "design": {"channel": "InGaAs2", "host": "Si", "guest": "Al", "share": 0.1, "nitrogen": 0}, "what": "one cell of amorphous Si₀.₉Al₀.₁O₁.₉₅", "formula": "Al4O78Si36", "method": "Quenched from the melt with the learned potential PET-MAD, which also gave the vibrations, and relaxed with its cell in r²SCAN (our DFT code). The gap with vibrations is from one snapshot, so its difference from the gap at rest is noisy. A gap is at Γ. It passes over one filled level for every 20 anions, and up to as many empty ones that are spread over fewer than ten atoms. The optical permittivity is from r²SCAN in VASP.", "check_against_measurements": {"summary": "This method failed its check, against internal photoemission from one group on 12 channels and photoemission from seven groups on silicon. Between channels, a change in the insulator's conduction edge over the channel's valence edge was 0.68 eV off (root mean square), where 0.5 was allowed and predicting no change gives 0.70. A change of insulator was 0.69 eV off for electrons, against 0.64, and 0.87 for holes, against 0.92. Without silica, both were about twice as far off as predicting no change. Against internal photoemission, the conduction edges of insulators other than silica lay 0.5 eV too low on silicon, on average, and 0.5 eV too high on germanium. Barriers for holes were 0.7 eV too high on average, and Al₂O₃'s and HfO₂'s on silicon 0.9 to 2.3 eV too high. Nine of the alloy channels weren't compared, SiGe among them. The channel's gap, which the barrier for electrons subtracts, is unchecked, as are the density, the permittivity and the bonds.", "properties": {}}, "caveats": ["By our own rule, a cell is partly crystallised if its cations' strongest Bragg peak is over half a perfect crystal's. Glassy ones have 0.15 to 0.4 of it, and some lie between.", "The hybrid's gaps of these glasses can miss those of real films by about 2 eV either way. Silica's is 9.9 eV against a measured 8.9 (Afanas'ev and Stesmans, 2000)."], "quench_ps": 13.8, "partly_crystallised": false, "density_g_cm3": 2.298, "optical_permittivity_zz": 2.185, "gap_ev": {"r2scan": 6.006, "hse06": 7.135, "dielectric_dependent_pbe0": 10.07, "dielectric_dependent_pbe0_with_vibrations": 9.767}, "cations": {"Al": {"anions_around": 4.0, "median_bond_angstrom": 1.748}, "Si": {"anions_around": 4.0, "median_bond_angstrom": 1.62}}, "largest_force_left_ev_angstrom": 0.052, "structure_from_learned_potential": {"lattice_angstrom": [[11.957, 0.0, 0.0], [0.0, 11.957, 0.0], [0.0, 0.0, 11.957]], "sites_fractional": [["O", 0.1273, 0.0274, 0.2136], ["O", 0.1054, 0.4128, 0.6279], ["O", 0.6567, 0.8107, 0.387], ["O", 0.3169, 0.4472, 0.9001], ["Si", 0.3641, 0.0036, 0.702], ["Si", 0.7379, 0.2265, 0.3594], ["Si", 0.7366, 0.7896, 0.4953], ["Si", 0.9444, 0.6488, 0.4032], ["O", 0.2039, 0.5924, 0.0269], ["O", 0.0954, 0.9335, 0.6007], ["O", 0.2612, 0.0595, 0.3874], ["Si", 0.6064, 0.0659, 0.7596], ["O", 0.4449, 0.1792, 0.424], ["O", 0.9747, 0.6819, 0.8837], ["Si", 0.9781, 0.4477, 0.6578], ["Si", 0.0373, 0.0518, 0.5674], ["Si", 0.5255, 0.7108, 0.5992], ["O", 0.9721, 0.5785, 0.6923], ["O", 0.2053, 0.6863, 0.3343], ["Si", 0.0106, 0.2919, 0.0384], ["O", 0.7423, 0.0362, 0.076], ["Si", 0.8484, 0.378, 0.8634], ["O", 0.4983, 0.9938, 0.7224], ["Si", 0.4098, 0.3931, 0.9922], ["O", 0.3504, 0.1231, 0.1962], ["O", 0.4179, 0.5167, 0.0531], ["Si", 0.1049, 0.51, 0.071], ["O", 0.5214, 0.3611, 0.9283], ["O", 0.6122, 0.7531, 0.1184], ["O", 0.2139, 0.2856, 0.2468], ["O", 0.4502, 0.4007, 0.4754], ["O", 0.1251, 0.8819, 0.3687], ["O", 0.0502, 0.0736, 0.4323], ["Si", 0.1003, 0.3575, 0.2534], ["O", 0.4759, 0.5876, 0.5804], ["O", 0.0362, 0.952, 0.0271], ["O", 0.1082, 0.7596, 0.7344], ["O", 0.4302, 0.3261, 0.2671], ["O", 0.7243, 0.3321, 0.8395], ["Si", 0.3373, 0.2554, 0.1963], ["Si", 0.0554, 0.6434, 0.7792], ["Si", 0.4873, 0.3039, 0.3886], ["O", 0.1516, 0.5525, 0.8073], ["Si", 0.7628, 0.9839, 0.9541], ["O", 0.4723, 0.7965, 0.5074], ["O", 0.3812, 0.7432, 0.0822], ["O", 0.7611, 0.8512, 0.9738], ["O", 0.0475, 0.3704, 0.3774], ["Si", 0.4884, 0.7768, 0.1624], ["O", 0.7589, 0.195, 0.2287], ["Si", 0.3247, 0.5746, 0.9699], ["Si", 0.6208, 0.2728, 0.903], ["Si", 0.6879, 0.7435, 0.0047], ["O", 0.1072, 0.1495, 0.6359], ["O", 0.8946, 0.3149, 0.9739], ["O", 0.101, 0.3901, 0.0024], ["O", 0.6618, 0.2275, 0.023], ["O", 0.6612, 0.718, 0.5842], ["Si", 0.1918, 0.6466, 0.4642], ["Al", 0.4598, 0.037, 0.2337], ["O", 0.2193, 0.7485, 0.5488], ["Si", 0.3833, 0.4913, 0.552], ["O", 0.9054, 0.4241, 0.5481], ["Si", 0.5219, 0.8337, 0.3874], ["O", 0.9882, 0.7227, 0.2978], ["O", 0.8368, 0.3137, 0.3812], ["O", 0.6914, 0.0843, 0.6556], ["O", 0.8497, 0.7207, 0.468], ["O", 0.2783, 0.5455, 0.4819], ["Si", 0.0078, 0.0518, 0.9398], ["O", 0.2012, 0.2859, 0.7646], ["O", 0.4863, 0.9561, 0.3509], ["O", 0.0454, 0.1674, 0.0029], ["Si", 0.475, 0.7476, 0.8536], ["Si", 0.3677, 0.8729, 0.0298], ["O", 0.9817, 0.5642, 0.062], ["O", 0.5696, 0.184, 0.8152], ["Al", 0.1777, 0.1405, 0.7773], ["O", 0.3513, 0.3001, 0.0671], ["O", 0.3086, 0.0843, 0.7923], ["O", 0.4933, 0.7547, 0.7225], ["O", 0.3318, 0.4401, 0.6642], ["O", 0.0819, 0.0494, 0.8308], ["Si", 0.8969, 0.606, 0.965], ["Si", 0.1133, 0.7737, 0.2886], ["Si", 0.1375, 0.9368, 0.1123], ["Al", 0.2318, 0.4341, 0.7707], ["Si", 0.682, 0.1446, 0.1296], ["Si", 0.1782, 0.8341, 0.6457], ["O", 0.7497, 0.1196, 0.4445], ["O", 0.9299, 0.3649, 0.7559], ["O", 0.5942, 0.7146, 0.9099], ["O", 0.4567, 0.9157, 0.1315], ["Si", 0.7772, 0.0473, 0.5569], ["O", 0.8433, 0.5087, 0.8896], ["O", 0.1362, 0.8107, 0.1614], ["Si", 0.9212, 0.4093, 0.4153], ["O", 0.8779, 0.0363, 0.9069], ["O", 0.3513, 0.0578, 0.5797], ["O", 0.7859, 0.6544, 0.0251], ["O", 0.6215, 0.2935, 0.3796], ["O", 0.0569, 0.6207, 0.4774], ["Al", 0.1716, 0.285, 0.6133], ["O", 0.0046, 0.3004, 0.1736], ["O", 0.7666, 0.9129, 0.5413], ["O", 0.4271, 0.8654, 0.9092], ["O", 0.127, 0.4812, 0.2014], ["Si", 0.1409, 0.0147, 0.3494], ["O", 0.2915, 0.8869, 0.6991], ["O", 0.8937, 0.5308, 0.3602], ["Si", 0.327, 0.1382, 0.4765], ["O", 0.2544, 0.941, 0.0394], ["O", 0.5694, 0.1126, 0.1884], ["O", 0.2593, 0.2499, 0.507], ["O", 0.9065, 0.0663, 0.5962], ["O", 0.4727, 0.7481, 0.2904], ["O", 0.3746, 0.6585, 0.878], ["O", 0.6678, 0.0013, 0.8608]]}, "structure_after_r2scan": {"lattice_angstrom": [[11.781, -0.03, 0.129], [-0.03, 12.019, -0.165], [0.129, -0.165, 12.082]], "sites_fractional": [["O", 0.125, 0.0234, 0.2201], ["O", 0.1022, 0.4072, 0.6177], ["O", 0.6589, 0.8108, 0.387], ["O", 0.3197, 0.4454, 0.9001], ["Si", 0.3659, 0.0062, 0.6975], ["Si", 0.7393, 0.2218, 0.3545], ["Si", 0.7376, 0.7949, 0.4943], ["Si", 0.9432, 0.6475, 0.4025], ["O", 0.2041, 0.5936, 0.0274], ["O", 0.0866, 0.9313, 0.6045], ["O", 0.2638, 0.0459, 0.3904], ["Si", 0.6089, 0.0609, 0.7594], ["O", 0.4426, 0.1759, 0.4099], ["O", 0.979, 0.6771, 0.8862], ["Si", 0.976, 0.4443, 0.6552], ["Si", 0.035, 0.0508, 0.5716], ["Si", 0.5241, 0.7154, 0.5971], ["O", 0.9732, 0.5744, 0.6935], ["O", 0.2085, 0.6881, 0.3318], ["Si", 0.0115, 0.2942, 0.042], ["O", 0.7145, 0.0295, 0.0661], ["Si", 0.8523, 0.3724, 0.8638], ["O", 0.4993, 0.9885, 0.7235], ["Si", 0.4076, 0.3905, 0.9938], ["O", 0.3433, 0.1227, 0.1972], ["O", 0.4163, 0.5143, 0.0551], ["Si", 0.1051, 0.5118, 0.0745], ["O", 0.5221, 0.3565, 0.9315], ["O", 0.6147, 0.7619, 0.115], ["O", 0.2063, 0.2871, 0.2437], ["O", 0.4493, 0.399, 0.4694], ["O", 0.1152, 0.8777, 0.3692], ["O", 0.051, 0.0715, 0.4387], ["Si", 0.0957, 0.3645, 0.2532], ["O", 0.4785, 0.5915, 0.5703], ["O", 0.0374, 0.9533, 0.0307], ["O", 0.1082, 0.7571, 0.7325], ["O", 0.4259, 0.3261, 0.2631], ["O", 0.7265, 0.3253, 0.8428], ["Si", 0.3315, 0.2543, 0.1936], ["Si", 0.0582, 0.6405, 0.7782], ["Si", 0.4852, 0.3022, 0.3801], ["O", 0.1567, 0.5523, 0.8032], ["Si", 0.7621, 0.981, 0.949], ["O", 0.4721, 0.8014, 0.5087], ["O", 0.3834, 0.7463, 0.0851], ["O", 0.7694, 0.8497, 0.9677], ["O", 0.0453, 0.3777, 0.378], ["Si", 0.4901, 0.7834, 0.1648], ["O", 0.7642, 0.1813, 0.2262], ["Si", 0.3274, 0.573, 0.972], ["Si", 0.6234, 0.2679, 0.9104], ["Si", 0.6913, 0.746, 0.0014], ["O", 0.1079, 0.1466, 0.6403], ["O", 0.9008, 0.307, 0.9678], ["O", 0.1034, 0.3912, 0.0057], ["O", 0.665, 0.2322, 0.0307], ["O", 0.6616, 0.7262, 0.5842], ["Si", 0.193, 0.6489, 0.4598], ["Al", 0.4553, 0.0438, 0.2437], ["O", 0.2179, 0.7525, 0.5442], ["Si", 0.3845, 0.4942, 0.5457], ["O", 0.897, 0.423, 0.55], ["Si", 0.5229, 0.8368, 0.3887], ["O", 0.9881, 0.7119, 0.2935], ["O", 0.8365, 0.3118, 0.3775], ["O", 0.6844, 0.0924, 0.6509], ["O", 0.853, 0.727, 0.4683], ["O", 0.2791, 0.5483, 0.4789], ["Si", 0.0119, 0.056, 0.9506], ["O", 0.2022, 0.2905, 0.7604], ["O", 0.4906, 0.9584, 0.3523], ["O", 0.0516, 0.1681, 0.0194], ["Si", 0.4778, 0.7469, 0.8541], ["Si", 0.3713, 0.8742, 0.0345], ["O", 0.9811, 0.566, 0.066], ["O", 0.5719, 0.1716, 0.8305], ["Al", 0.1785, 0.1457, 0.778], ["O", 0.3465, 0.2977, 0.0658], ["O", 0.3117, 0.092, 0.7859], ["O", 0.4887, 0.752, 0.7228], ["O", 0.3355, 0.445, 0.659], ["O", 0.0843, 0.0579, 0.8393], ["Si", 0.8997, 0.6035, 0.9678], ["Si", 0.1121, 0.7696, 0.2865], ["Si", 0.1365, 0.9349, 0.1161], ["Al", 0.2399, 0.4355, 0.7697], ["Si", 0.6765, 0.1436, 0.1299], ["Si", 0.1742, 0.8349, 0.6442], ["O", 0.75, 0.1208, 0.4424], ["O", 0.9308, 0.3616, 0.7526], ["O", 0.5989, 0.7155, 0.9063], ["O", 0.4566, 0.9203, 0.1371], ["Si", 0.7744, 0.0532, 0.5544], ["O", 0.8482, 0.5016, 0.8964], ["O", 0.1346, 0.8094, 0.1617], ["Si", 0.9156, 0.4106, 0.4179], ["O", 0.8794, 0.0447, 0.9217], ["O", 0.3647, 0.059, 0.5761], ["O", 0.7857, 0.655, 0.0242], ["O", 0.6213, 0.2901, 0.3706], ["O", 0.0565, 0.6207, 0.4737], ["Al", 0.1703, 0.2819, 0.6124], ["O", 0.9952, 0.3135, 0.1746], ["O", 0.7662, 0.9196, 0.5379], ["O", 0.4307, 0.8644, 0.9134], ["O", 0.1281, 0.4859, 0.2029], ["Si", 0.1388, 0.0085, 0.3529], ["O", 0.2874, 0.8933, 0.6945], ["O", 0.8847, 0.5301, 0.3668], ["Si", 0.3294, 0.1319, 0.4743], ["O", 0.2556, 0.9401, 0.0433], ["O", 0.562, 0.1244, 0.1951], ["O", 0.2586, 0.2417, 0.5062], ["O", 0.9027, 0.0738, 0.5988], ["O", 0.4736, 0.7523, 0.2904], ["O", 0.3793, 0.6554, 0.8824], ["O", 0.6821, 0.9896, 0.8433]]}, "run_times": ["r²SCAN and HSE06 on the channel's crystal in our DFT code (8 atoms): 279 s on 16 vCPUs (AMD EPYC).", "melt, quench and vibrations of the glass with PET-MAD, 6 runs (118 atoms): 2,426 to 2,746 s each on 4 vCPUs (AMD EPYC).", "r²SCAN relaxation of the glass in our DFT code, 6 runs (118 atoms): 82 to 181 s each on 16 vCPUs (AMD EPYC, Intel Xeon).", "levels of the glass in our DFT code, once with HSE06 and twice with dielectric-dependent PBE0, 6 runs (118 atoms): 219 to 574 s each on 16 vCPUs (AMD EPYC, Intel Xeon).", "melt and quench of the insulator on the channel with PET-MAD, 10 runs (262 atoms): 736 to 3,142 s each on 16 vCPUs (AMD EPYC, Intel Xeon).", "r²SCAN relaxation of the stack in our DFT code, 10 runs (262 atoms): 263 to 1,569 s each on 16 vCPUs (AMD EPYC, Intel Xeon)."]}